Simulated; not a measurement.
{"formula": "NaHgBrF2", "space_group": "P2_1/m", "property": "Bader charges", "method": {"name": "r²SCAN+rVV10, with Bader's analysis of the density", "program": "our DFT code", "known_error": "In our tests on over 100 crystals, our DFT code's and VASP's mean charges of an element differed by 0.01 e in the median, and by about 0.3 e at most, in perchlorates, where our DFT code's match a calculation with all the electrons."}, "notes": ["Sites are numbered by element in the order of the structure's list, and are given only where an element's atoms differ by 0.05 e or more.", "A Bader charge is not an oxidation state: in a salt it's usually smaller, and in an alloy it also counts how the atoms share the space.", "Our own script averages the atoms' charges, and gives any maximum of the density on a bond between two like atoms of a non-metal or metalloid to those atoms.", "The values leave out spin–orbit coupling.", "The remaining notes are on the crystal's structure and ground state.", "The gap of a halide in r²SCAN+rVV10 is typically 25 to 35% too narrow, by our tests."], "structure": {"cell": {"a": 6.195, "b": 4.261, "c": 7.569, "beta": 105.02}, "sites": [["Na", "2e", 0.1555, 0.25, 0.4196], ["Hg", "2e", 0.1964, 0.25, 0.9097], ["Br", "2e", 0.5259, 0.25, 0.7748], ["F", "2e", 0.0052, 0.25, 0.1151], ["F", "2e", 0.9446, 0.25, 0.6185]], "relaxed_in": "r²SCAN+rVV10", "starting_structure": "a calculated one from the Alexandria database"}, "values": {"mean_charges_e": {"Na": 0.9, "Hg": 1.06, "Br": -0.42, "F": -0.77}, "charges_of_unlike_sites_e": {"F1": -0.72, "F2": -0.82}, "mean_basin_volumes_Å3": {"Na": 8.9, "Hg": 20.4, "Br": 37.4, "F": 14.8}}, "ground_state": {"method": "r²SCAN+rVV10", "program": "our DFT code", "energy_above_hull_meV_per_atom": 47, "magnetic_order": "none"}, "run_times": {"this_property": ["Our DFT code, r²SCAN+rVV10 single point with Bader charges (10 atoms, 200 k-points): 37 s on 4 vCPUs (Intel Xeon)."]}}